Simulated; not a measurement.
{"formula": "CuAs2", "space_group": "P2_1/c", "property": "relaxed structure and formation energy", "method": {"name": "r²SCAN", "program": "dft", "known_error": "On compounds other than oxides and halides in our tests, it missed measured formation enthalpies by 0.06 eV per atom and volumes by 1.6% on average. Its competing phases and elements may have used any of our builds. Put on one zero, their energies agreed within 0.13 meV per atom in nine of ten, but about one magnetic run in fifty ended in another state."}, "notes": ["A learned potential took the relaxation's first steps, and DFT finished it. No distortion of lower symmetry was looked for, except any that an order of spins or orbitals brings, so the crystal may be unstable against one.", "The hull is built from a list of measured and predicted phases of these elements, in the same method. Most of those were relaxed by a learned potential and then loosely by DFT, which in a few left the potential's cell as it was.", "In our tests the cohesive energies of 22 transition metals missed by 0.4 eV per atom on average, and a compound carries its elements' errors in proportion.", "A label such as As1 counts that element's sites, in the structure's order.", "The formation energy is relative to fcc Cu and black As (not its usual form)."], "caution": "Some of these results are doubtful; see the notes after them.", "values": {"formation_energy_eV_per_atom": -0.005, "energy_above_hull_meV_per_atom": 4, "cohesive_energy_eV_per_atom": 3.22, "band_gap_eV": 0.63, "gap_is_direct": false, "least_direct_gap_eV": 0.78, "density_g_per_cm3": 6.08, "volume_Å3_per_atom": 19.42, "magnetic_order": "none", "dimensions_of_bonding": 3, "is_polar": false, "nearest_neighbours_Å": {"Cu–As": 2.39}, "neighbours": {"Cu": "4 As at 2.39 to 2.54 Å and 1 Cu at 2.45 Å [CuAs₄, with angles of 95 to 122°; 1 more As at 3.39 Å]", "As1": "3 Cu (1 at 2.40, 1 at 2.52 and 1 at 2.54 Å) and 2 As at 2.44 and 2.48 Å", "As2": "1 Cu at 2.39 Å and 3 As (2 at 2.44 and 1 at 2.48 Å)"}, "lowest_mixture_of_other_formulas": [{"formula": "CuAs10", "space_group": "P-1", "share_of_atoms": 0.733, "formation_energy_eV_per_atom": -0.011, "structure_is_by_analogy": true}, {"formula": "Cu", "share_of_atoms": 0.267}], "energy_above_that_mixture_meV_per_atom": 4}, "measured": ["Measured: density 5.97 g/cm³ (paxite, calculated from X-ray cell)."], "structure": {"cell": {"a": 6.069, "b": 5.156, "c": 8.036, "beta": 112.06}, "sites": [["Cu", "4e", 0.1483, 0.0146, 0.431], ["As", "4e", 0.2237, 0.7162, 0.6983], ["As", "4e", 0.4013, 0.1325, 0.077]], "relaxed_in": "r²SCAN", "before_relaxation": {"source": "a calculated one from the Alexandria database", "space_group": "P2_1/c", "cell": {"a": 6.118, "b": 5.221, "c": 8.142, "beta": 112.02}, "sites": [["Cu", "4e", 0.1497, 0.0125, 0.4311], ["As", "4e", 0.2217, 0.7171, 0.6979], ["As", "4e", 0.4007, 0.1329, 0.0771]]}}, "notes_on_the_results": {"notes": ["With a gap as narrow as this crystal's, r²SCAN can put the wrong valley lowest, as it does in Ge.", "Through its 4 As, Cu shares an edge with 1 Cu, and corners with 4 Cu (Cu–As–Cu 101 to 159°).", "Another structure of this formula, one from the Materials Project in space group Pnnm, lies 89 meV per atom above the crystal.", "The relaxed crystal is itself among the listed phases, one built by analogy with a form of CuP₂.", "No moments survive from a start with parallel spins.", "The band gap is indirect, from Γ to a point near k = (0.36, 0.44, 0.29). The least direct gap lies at a point near k = (0.02, 0, −0.24). Here k is in the reciprocal axes of the conventional cell.", "At its size, the gap in r²SCAN is typically 20 to 40% too narrow, by our tests, and can be under half the real one."]}, "run_times": {"relaxation_and_ground_state": ["The learned potential PET-MAD, first guess at the structure, which DFT may not use (12 atoms): 10 s on 4 vCPUs (Intel Xeon).", "r²SCAN single point, 3 runs (12 atoms): from 20 s (36 k-points, spin-polarised) to 31 s (192 k-points) on 4 vCPUs (AMD EPYC), summing to 76 s.", "r²SCAN relaxation (12 atoms, 72 k-points, 5 steps): 9 s on 16 vCPUs (AMD EPYC).", "r²SCAN single point with band energies, 3 runs (12 atoms, 100 k-points): from 12 s (bands at 60 k-points) to 15 s (bands at 181 k-points) on 16 vCPUs (AMD EPYC), summing to 40 s.", "r²SCAN single point with band energies (12 atoms, 100 k-points, bands at 10 k-points): 18 s on 4 vCPUs (AMD EPYC).", "Together these used 20 vCPU-minutes."]}}